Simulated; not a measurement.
{"formula": "C30H22Co2N4O10", "space_group": "P-1", "property": "electric field gradients and quadrupole couplings", "method": {"name": "r²SCAN+rVV10", "program": "dft", "known_error": "In our tests on 74 crystals, none a known magnet or with a U, 83 quadrupole couplings lay typically 10% from the measured ones, but small ones can be far off, and in four salts with nearly degenerate d orbitals Fe's Mössbauer splittings were mostly 1.6 to 3 times too large."}, "notes": ["The gradients are for atoms at rest. Vzz is the tensor's principal value of largest size. A coupling is the size of eQVzz/h, for the isotope's tabulated quadrupole moment Q (Stone, IAEA, INDC(NDS)-0833, 2021). A site's number counts its element's sites in the structure's order.", "The gradients are those of the magnetic state, whose order, uneven filling of the orbitals or slight distortion can give a site a gradient or an asymmetry that the structure's symmetry forbids. Where it makes a site's atoms differ, the largest is given. An NQR line leaves out the hyperfine field of that order, which would split it.", "Our tests had no ²H, and no ¹⁴N in a molecule. Where water or a CH₃, NH₃ or NH₄ group turns, a measured coupling is an average, and can be far smaller.", "The remaining notes are on the crystal's structure and ground state.", "Without a U, the gap in r²SCAN+rVV10 of a compound with moments on an open d shell can be several times too narrow.", "r²SCAN+rVV10 can choose the wrong magnetic order, or give one to a crystal that really has none."], "caution": "Some of these results are doubtful; see the notes after them.", "structure": {"cell": {"a": 7.38, "b": 8.815, "c": 10.623, "alpha": 79.4, "beta": 74.11, "gamma": 76.17}, "sites": [["N", "2i", 0.1324, 0.4488, 0.1939], ["N", "2i", 0.2794, 0.691, 0.0766], ["H", "2i", -0.0034, 0.0983, 0.2671], ["H", "2i", 0.0124, 0.3284, 0.3705], ["H", "2i", 0.1016, 0.1108, 0.0218], ["H", "2i", 0.1663, 1.0077, 0.4938], ["H", "2i", 0.2384, 0.4217, 0.4726], ["H", "2i", 0.2458, 0.3334, 0.8912], ["H", "2i", 0.3298, 0.9027, 0.0968], ["H", "2i", 0.3626, 0.5321, 0.7969], ["H", "2i", 0.4141, 0.5131, 0.4011], ["H", "2i", 0.445, 0.9788, 0.8533], ["H", "2i", 0.4721, 0.7827, 0.7021], ["Co", "2i", 0.1661, 0.6413, 0.2723], ["C", "2i", 0.0545, 0.1975, 0.2076], ["C", "2i", 0.0633, 0.3241, 0.2648], ["C", "2i", 0.116, 0.2028, 0.0712], ["C", "2i", 0.1754, 0.2061, 0.6495], ["C", "2i", 0.194, 0.3289, -0.0026], ["C", "2i", 0.2024, 0.4496, 0.0627], ["C", "2i", 0.2825, 0.5888, 0.9956], ["C", "2i", 0.3125, 1.0059, 0.4969], ["C", "2i", 0.3384, 0.826, 0.0256], ["C", "2i", 0.3484, 0.1054, 0.5709], ["C", "2i", 0.3549, 0.6178, 0.8601], ["C", "2i", 0.4039, 0.8661, 0.8912], ["C", "2i", 0.4156, 0.7585, 0.8075], ["C", "2i", 0.4164, 0.7877, 0.3554], ["C", "2i", 0.4611, 0.9004, 0.4267], ["O", "2i", 0.0989, 0.3379, 0.5929], ["O", "2i", 0.0949, 0.1523, 0.7621], ["O", "2i", 0.2455, 0.8111, 0.3417], ["O", "2i", 0.3154, 0.467, 0.3873], ["O", "2i", 0.4511, 0.3246, 0.6828]], "relaxed_in": "r²SCAN+rVV10", "starting_structure": "a measured one from the Crystallography Open Database"}, "values": {"sites": {"N1": {"Vzz_1e21_V_per_m2": -7.28, "asymmetry": 0.15, "isotope": "14N", "quadrupole_coupling_size_MHz": 3.6, "highest_NQR_line_MHz": 2.83}, "N2": {"Vzz_1e21_V_per_m2": -6.61, "asymmetry": 0.07, "isotope": "14N", "quadrupole_coupling_size_MHz": 3.27, "highest_NQR_line_MHz": 2.51}, "H1": {"Vzz_1e21_V_per_m2": 2.83, "asymmetry": 0.06, "isotope": "2H", "quadrupole_coupling_size_MHz": 0.196, "highest_NQR_line_MHz": 0.149}, "H2": {"Vzz_1e21_V_per_m2": 2.74, "asymmetry": 0.08, "isotope": "2H", "quadrupole_coupling_size_MHz": 0.19, "highest_NQR_line_MHz": 0.146}, "H3": {"Vzz_1e21_V_per_m2": 2.83, "asymmetry": 0.02, "isotope": "2H", "quadrupole_coupling_size_MHz": 0.196, "highest_NQR_line_MHz": 0.148}, "H4": {"Vzz_1e21_V_per_m2": 2.86, "asymmetry": 0.04, "isotope": "2H", "quadrupole_coupling_size_MHz": 0.198, "highest_NQR_line_MHz": 0.151}, "H5": {"Vzz_1e21_V_per_m2": 2.75, "asymmetry": 0.12, "isotope": "2H", "quadrupole_coupling_size_MHz": 0.19, "highest_NQR_line_MHz": 0.148}, "H6": {"Vzz_1e21_V_per_m2": 2.73, "asymmetry": 0.07, "isotope": "2H", "quadrupole_coupling_size_MHz": 0.189, "highest_NQR_line_MHz": 0.145}, "H7": {"Vzz_1e21_V_per_m2": 2.8, "asymmetry": 0.07, "isotope": "2H", "quadrupole_coupling_size_MHz": 0.194, "highest_NQR_line_MHz": 0.148}, "H8": {"Vzz_1e21_V_per_m2": 2.75, "asymmetry": 0.07, "isotope": "2H", "quadrupole_coupling_size_MHz": 0.19, "highest_NQR_line_MHz": 0.146}, "H9": {"Vzz_1e21_V_per_m2": 3.94, "asymmetry": 0.06, "isotope": "2H", "quadrupole_coupling_size_MHz": 0.272, "highest_NQR_line_MHz": 0.208}, "H10": {"Vzz_1e21_V_per_m2": 2.92, "asymmetry": 0.06, "isotope": "2H", "quadrupole_coupling_size_MHz": 0.202, "highest_NQR_line_MHz": 0.154}, "H11": {"Vzz_1e21_V_per_m2": 2.86, "asymmetry": 0.04, "isotope": "2H", "quadrupole_coupling_size_MHz": 0.197, "highest_NQR_line_MHz": 0.15}, "Co": {"Vzz_1e21_V_per_m2": -8.94, "asymmetry": 0.79, "Vzz_axis": "at 85° to its shortest bond (to N)", "isotope": "59Co", "quadrupole_coupling_size_MHz": 90.8, "highest_NQR_line_MHz": 18.1}, "C1": {"Vzz_1e21_V_per_m2": 3.26, "asymmetry": 0.05}, "C2": {"Vzz_1e21_V_per_m2": 2.98, "asymmetry": 0.82}, "C3": {"Vzz_1e21_V_per_m2": 3.78, "asymmetry": 0.02}, "C4": {"Vzz_1e21_V_per_m2": 3.73, "asymmetry": 0.34}, "C5": {"Vzz_1e21_V_per_m2": 3.17, "asymmetry": 0.19}, "C6": {"Vzz_1e21_V_per_m2": 2.29, "asymmetry": 0.87}, "C7": {"Vzz_1e21_V_per_m2": 2.35, "asymmetry": 0.95}, "C8": {"Vzz_1e21_V_per_m2": 3.0, "asymmetry": 0.05}, "C9": {"Vzz_1e21_V_per_m2": 2.93, "asymmetry": 0.84}, "C10": {"Vzz_1e21_V_per_m2": 2.68, "asymmetry": 0.31}, "C11": {"Vzz_1e21_V_per_m2": 3.15, "asymmetry": 0.19}, "C12": {"Vzz_1e21_V_per_m2": 2.99, "asymmetry": 0.12}, "C13": {"Vzz_1e21_V_per_m2": 3.97, "asymmetry": 0.04}, "C14": {"Vzz_1e21_V_per_m2": 3.58, "asymmetry": 0.29}, "C15": {"Vzz_1e21_V_per_m2": 2.49, "asymmetry": 0.28}, "O1": {"Vzz_1e21_V_per_m2": 9.71, "asymmetry": 0.66, "isotope": "17O", "quadrupole_coupling_size_MHz": 6.01, "highest_NQR_line_MHz": 1.68}, "O2": {"Vzz_1e21_V_per_m2": -11.5, "asymmetry": 0.41, "isotope": "17O", "quadrupole_coupling_size_MHz": 7.11, "highest_NQR_line_MHz": 2.07}, "O3": {"Vzz_1e21_V_per_m2": -10.9, "asymmetry": 0.84, "isotope": "17O", "quadrupole_coupling_size_MHz": 6.76, "highest_NQR_line_MHz": 1.83}, "O4": {"Vzz_1e21_V_per_m2": -12.4, "asymmetry": 0.82, "isotope": "17O", "quadrupole_coupling_size_MHz": 7.69, "highest_NQR_line_MHz": 2.09}, "O5": {"Vzz_1e21_V_per_m2": -13.9, "asymmetry": 0.33, "isotope": "17O", "quadrupole_coupling_size_MHz": 8.6, "highest_NQR_line_MHz": 2.53}}}, "ground_state": {"method": "r²SCAN+rVV10", "program": "dft", "energy_above_hull_meV_per_atom": 189, "magnetic_order": "antiferromagnetic"}, "notes_on_the_results": {"notes": ["By Löwdin's projections, Co's d orbitals hold 7.25 electrons, and dxy + dx²−y² − (dxz + dyz)/2 − dz² is −0.27, with z along the axis of Vzz. These counts move charge from anions to cations, so they compare only between sites with like neighbours, and to about 0.03 electron. A positive imbalance makes Vzz more positive, but uneven p orbitals, which aren't counted, often outweigh it.", "Where the asymmetry is near 1, Vzz's sign and axis say little."]}, "run_times": {"this_property": ["r²SCAN+rVV10 single point with electric field gradients (68 atoms, 60 k-points, spin-polarised): 4.4 min on 16 vCPUs (AMD EPYC).", "r²SCAN+rVV10 single point (68 atoms, 60 k-points, spin-polarised): 5.5 min on 16 vCPUs (AMD EPYC).", "Together these used 2.6 vCPU-hours."]}}